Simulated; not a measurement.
{"material": "amorphous Hf₀.₅Sc₀.₅O₁.₅N₀.₁₇ on monolayer MoTe₂", "family": "amorphous insulators on monolayer channels", "design": {"channel": "MoTe2", "host": "Hf", "guest": "Sc", "share": 0.5, "nitrogen": 0.1}, "what": "one cell of amorphous Hf₀.₅Sc₀.₅O₁.₅N₀.₁₇", "formula": "Hf19Sc19N7O56", "method": "Quenched from the melt with the learned potential PET-MAD, which also gave the vibrations, and relaxed with its cell in r²SCAN (our DFT code). The gap with vibrations is from one snapshot, so its difference from the gap at rest is noisy. A gap is at Γ. It passes over one filled level for every 20 anions, and up to as many empty ones that are spread over fewer than ten atoms. The optical permittivity is from r²SCAN in VASP.", "check_against_measurements": {"summary": "This method failed its check, against 20 barriers for holes by photoemission on MoS₂ and WS₂ of one or more layers. A change of insulator was 1.31 eV off (root mean square), where 0.5 was allowed and predicting no change gives 1.28. The values were 1.0 eV off, and the worst, one each of TiO₂ and ZnO, 2.5 eV. Three changes of channel on silica were 0.95 eV off, against 0.57. Six conduction edges by internal photoemission were from 0.4 eV too low to 1.4 eV too high. These figures are from before hydrogen was tethered to the anions in the melt. The channel's gap, which the barrier for electrons subtracts, is unchecked, as are the density, the permittivity and the bonds.", "properties": {}}, "caveats": ["By our own rule, a cell is partly crystallised if its cations' strongest Bragg peak is over half a perfect crystal's. Glassy ones have 0.15 to 0.4 of it, and some lie between.", "The hybrid's gaps of these glasses can miss those of real films by about 2 eV either way. Silica's is 9.9 eV against a measured 8.9 (Afanas'ev and Stesmans, 2000)."], "quench_ps": 13.8, "partly_crystallised": false, "density_g_cm3": 6.342, "optical_permittivity_zz": 4.212, "gap_ev": {"r2scan": 3.85, "hse06": 4.855, "dielectric_dependent_pbe0": 5.5, "dielectric_dependent_pbe0_with_vibrations": 5.424}, "cations": {"Hf": {"anions_around": 6.158, "median_bond_angstrom": 2.106}, "Sc": {"anions_around": 5.632, "median_bond_angstrom": 2.108}}, "largest_force_left_ev_angstrom": 0.052, "structure_from_learned_potential": {"lattice_angstrom": [[11.091, 0.0, 0.0], [0.0, 11.091, 0.0], [0.0, 0.0, 11.091]], "sites_fractional": [["Hf", 0.9972, 0.0606, 0.8243], ["Sc", 0.129, 0.794, 0.8444], ["Sc", 0.6651, 0.6004, 0.3753], ["O", 0.389, 0.4633, 0.3075], ["Sc", 0.3361, 0.9987, 0.2941], ["O", 0.7226, 0.158, 0.4347], ["O", 0.5406, 0.3163, 0.4519], ["Hf", 0.045, 0.3024, 0.9856], ["O", 0.7534, 0.9652, 0.6204], ["O", 0.834, 0.6537, 0.3917], ["O", 0.2929, 0.7647, 0.9121], ["Hf", 0.9068, 0.8624, 0.6357], ["O", 0.0263, 0.5195, 0.4881], ["O", 0.2215, 0.6027, 0.1873], ["N", 0.6328, 0.2193, 0.6941], ["Hf", 0.3469, 0.879, 0.5681], ["O", 0.3728, 0.1661, 0.3338], ["Sc", 0.9659, 0.3423, 0.7025], ["Hf", 0.2554, 0.3895, 0.7325], ["Hf", 0.8662, 0.5829, 0.5598], ["Sc", 0.3766, 0.8327, 0.0512], ["Sc", 0.8917, 0.5598, 0.8946], ["O", 0.1573, 0.154, 0.8014], ["O", 0.3207, 0.0198, 0.6853], ["O", 0.023, 0.021, 0.6369], ["O", 0.4914, 0.7916, 0.659], ["O", 0.9652, 0.8603, 0.4589], ["Sc", 0.3621, 0.6521, 0.3106], ["Hf", 0.4829, 0.4599, 0.9112], ["O", 0.2789, 0.733, 0.4542], ["Sc", 0.2437, 0.4166, 0.1727], ["Sc", 0.3629, 0.6613, 0.7624], ["Hf", 0.5759, 0.8316, 0.2522], ["O", 0.429, 0.1148, 0.9032], ["O", 0.2509, 0.5349, 0.6348], ["N", 0.6984, 0.4921, 0.5342], ["Hf", 0.6195, 0.8631, 0.5321], ["Hf", 0.0315, 0.3461, 0.4217], ["O", 0.4272, 0.3269, 0.7958], ["Hf", 0.6534, 0.6621, 0.0378], ["O", 0.8803, 0.3084, 0.5417], ["N", 0.0054, 0.7956, 0.1601], ["Hf", 0.031, 0.968, 0.1198], ["O", 0.9236, 0.0022, 0.261], ["O", 0.6471, 0.4378, 0.8002], ["O", 0.7286, 0.7511, 0.1845], ["O", 0.2236, 0.9878, 0.4699], ["Sc", 0.7472, 0.3344, 0.4129], ["Sc", 0.5575, 0.1319, 0.3676], ["O", 0.4871, 0.5445, 0.676], ["O", 0.8677, 0.3692, 0.9641], ["N", 0.6368, 0.4728, 0.0427], ["O", 0.1573, 0.0026, 0.2399], ["O", 0.7557, 0.7316, 0.6225], ["Sc", 0.4541, 0.1544, 0.7251], ["O", 0.879, 0.497, 0.7263], ["O", 0.5507, 0.8222, 0.0566], ["Sc", 0.8154, 0.4246, 0.1399], ["Hf", 0.5667, 0.389, 0.6241], ["O", 0.5656, 0.2452, 0.201], ["O", 0.5212, 0.6412, 0.8905], ["O", 0.9935, 0.7019, 0.6448], ["O", 0.5311, 0.6269, 0.2095], ["N", 0.3373, 0.2557, 0.6026], ["O", 0.3139, 0.5156, 0.8601], ["O", 0.1373, 0.956, 0.9486], ["O", 0.0933, 0.3876, 0.8373], ["Sc", 0.5317, 0.1169, 0.0761], ["O", 0.2257, 0.7739, 0.686], ["Hf", 0.7273, 0.2756, 0.8564], ["Hf", 0.5323, 0.4239, 0.1896], ["O", 0.7549, 0.6722, 0.8848], ["Hf", 0.0529, 0.0032, 0.3932], ["N", 0.8784, 0.1938, 0.7763], ["Hf", 0.1928, 0.1338, 0.6051], ["O", 0.187, 0.3545, 0.3338], ["O", 0.3812, 0.8204, 0.2366], ["O", 0.3981, 0.4041, 0.0662], ["Sc", 0.353, 0.3155, 0.4224], ["O", 0.0509, 0.6508, 0.9288], ["O", 0.9526, 0.885, 0.8137], ["Sc", 0.15, 0.653, 0.5555], ["O", 0.1163, 0.3146, 0.612], ["O", 0.8749, 0.5803, 0.0874], ["O", 0.9004, 0.3476, 0.2968], ["O", 0.0663, 0.4326, 0.1069], ["Sc", 0.6385, 0.6325, 0.7393], ["O", 0.6939, 0.4499, 0.2793], ["O", 0.5441, 0.0103, 0.2262], ["Hf", 0.2624, 0.0988, 0.9562], ["O", 0.9861, 0.123, 0.005], ["O", 0.6654, 0.1678, 0.9752], ["Hf", 0.0559, 0.6322, 0.1069], ["O", 0.3476, 0.0114, 0.0922], ["O", 0.7095, 0.8846, 0.3739], ["N", 0.4825, 0.9697, 0.4707], ["Sc", 0.7782, 0.146, 0.6074], ["O", 0.0711, 0.1671, 0.45], ["O", 0.21, 0.244, 0.0456], ["Sc", 0.8627, 0.8126, 0.2975], ["O", 0.5427, 0.7276, 0.4146]]}, "structure_after_r2scan": {"lattice_angstrom": [[11.136, -0.171, -0.097], [-0.171, 11.219, 0.033], [-0.097, 0.033, 10.984]], "sites_fractional": [["Hf", 0.999, 0.0642, 0.8183], ["Sc", 0.13, 0.7935, 0.8424], ["Sc", 0.6623, 0.5998, 0.3842], ["O", 0.393, 0.4661, 0.3096], ["Sc", 0.3322, 0.9941, 0.296], ["O", 0.719, 0.1596, 0.4348], ["O", 0.5416, 0.3164, 0.4493], ["Hf", 0.0425, 0.3045, 0.9918], ["O", 0.7508, 0.9637, 0.6213], ["O", 0.8332, 0.6503, 0.393], ["O", 0.2914, 0.7566, 0.9117], ["Hf", 0.9022, 0.8623, 0.6334], ["O", 0.0241, 0.5162, 0.4944], ["O", 0.2296, 0.6049, 0.1847], ["N", 0.6315, 0.2187, 0.6922], ["Hf", 0.3439, 0.8786, 0.567], ["O", 0.3717, 0.1621, 0.3332], ["Sc", 0.9685, 0.3435, 0.7022], ["Hf", 0.2575, 0.389, 0.7297], ["Hf", 0.8694, 0.5836, 0.5639], ["Sc", 0.369, 0.8393, 0.0504], ["Sc", 0.8855, 0.5618, 0.9009], ["O", 0.1661, 0.1437, 0.7981], ["O", 0.3262, 0.0222, 0.6775], ["O", 0.0167, 0.0281, 0.6306], ["O", 0.4863, 0.7924, 0.6563], ["O", 0.9621, 0.8632, 0.4585], ["Sc", 0.3673, 0.6542, 0.3129], ["Hf", 0.4846, 0.4586, 0.911], ["O", 0.2764, 0.7331, 0.4517], ["Sc", 0.246, 0.4209, 0.172], ["Sc", 0.3633, 0.6594, 0.7627], ["Hf", 0.5784, 0.8347, 0.2486], ["O", 0.4173, 0.1221, 0.9098], ["O", 0.247, 0.5371, 0.6367], ["N", 0.6987, 0.4913, 0.5417], ["Hf", 0.6144, 0.8619, 0.5323], ["Hf", 0.0326, 0.3452, 0.4226], ["O", 0.4302, 0.3279, 0.7938], ["Hf", 0.6451, 0.6677, 0.0359], ["O", 0.881, 0.305, 0.5419], ["N", 0.0124, 0.7883, 0.1701], ["Hf", 0.0299, 0.9565, 0.1161], ["O", 0.9216, 0.9947, 0.2523], ["O", 0.6483, 0.4372, 0.801], ["O", 0.73, 0.765, 0.1725], ["O", 0.2185, 0.9848, 0.4687], ["Sc", 0.7461, 0.3357, 0.4159], ["Sc", 0.5555, 0.1319, 0.3647], ["O", 0.4849, 0.54, 0.6741], ["O", 0.8671, 0.3697, 0.9693], ["N", 0.6371, 0.4783, 0.0446], ["O", 0.1552, 0.0015, 0.2362], ["O", 0.755, 0.7298, 0.6211], ["Sc", 0.4509, 0.1558, 0.7315], ["O", 0.8845, 0.4953, 0.7313], ["O", 0.5409, 0.8223, 0.0517], ["Sc", 0.8111, 0.4279, 0.1436], ["Hf", 0.5617, 0.3851, 0.6248], ["O", 0.5645, 0.2494, 0.2011], ["O", 0.5215, 0.6391, 0.8856], ["O", 0.9934, 0.7066, 0.6437], ["O", 0.5343, 0.6296, 0.2057], ["N", 0.3384, 0.258, 0.6001], ["O", 0.3165, 0.5111, 0.8598], ["O", 0.1468, 0.9478, 0.957], ["O", 0.0998, 0.3755, 0.84], ["Sc", 0.5294, 0.1213, 0.0771], ["O", 0.2268, 0.7741, 0.6847], ["Hf", 0.7292, 0.2769, 0.854], ["Hf", 0.5327, 0.4269, 0.192], ["O", 0.7534, 0.6716, 0.8851], ["Hf", 0.0495, 0.0053, 0.3887], ["N", 0.8791, 0.1946, 0.7782], ["Hf", 0.1942, 0.1322, 0.6022], ["O", 0.1879, 0.3608, 0.3367], ["O", 0.3829, 0.8217, 0.2355], ["O", 0.3992, 0.4056, 0.0666], ["Sc", 0.3543, 0.3125, 0.4178], ["O", 0.0478, 0.6534, 0.9282], ["O", 0.9567, 0.8888, 0.8115], ["Sc", 0.1489, 0.6541, 0.555], ["O", 0.1169, 0.3112, 0.6116], ["O", 0.882, 0.5789, 0.093], ["O", 0.8981, 0.349, 0.2975], ["O", 0.0705, 0.4368, 0.1084], ["Sc", 0.6411, 0.6245, 0.7356], ["O", 0.6939, 0.4547, 0.2849], ["O", 0.5569, 0.0122, 0.2216], ["Hf", 0.2539, 0.105, 0.9704], ["O", 0.0015, 0.1202, 0.001], ["O", 0.662, 0.1729, 0.9727], ["Hf", 0.0619, 0.6316, 0.1078], ["O", 0.3507, 0.0169, 0.0995], ["O", 0.7112, 0.8738, 0.3772], ["N", 0.4803, 0.9631, 0.4607], ["Sc", 0.7766, 0.1432, 0.6077], ["O", 0.0744, 0.1687, 0.4418], ["O", 0.2072, 0.2512, 0.0555], ["Sc", 0.8633, 0.8072, 0.2959], ["O", 0.5382, 0.724, 0.4128]]}, "run_times": ["r²SCAN and HSE06 on the channel in our DFT code, 2 runs (3 to 12 atoms): 17 to 235 s each on 16 vCPUs (AMD EPYC, Intel Xeon).", "melt, quench and vibrations of the glass with PET-MAD, 6 runs (101 atoms): 1,598 to 2,360 s each on 4 vCPUs (AMD EPYC).", "r²SCAN relaxation of the glass in our DFT code, 6 runs (101 atoms): 128 to 354 s each on 16 vCPUs (AMD EPYC, Intel Xeon).", "levels of the glass in our DFT code, once with HSE06 and twice with dielectric-dependent PBE0, 6 runs (101 atoms): 364 to 923 s each on 16 vCPUs (AMD EPYC, Intel Xeon).", "melt and quench of the film with PET-MAD, 16 runs (156 atoms): 2,751 to 3,419 s each on 4 vCPUs (AMD EPYC).", "relaxation of the sheet on the film with PET-MAD and D3, 16 runs (192 atoms): 539 to 906 s each on 4 vCPUs (AMD EPYC).", "r²SCAN+rVV10 relaxation of the stack in our DFT code, 16 runs (192 atoms): 168 to 335 s each on 16 vCPUs (AMD EPYC, Intel Xeon)."]}